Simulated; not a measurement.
{"formula": "BaTiSi3O9", "space_group": "P-6c2", "property": "the elastic constants, and the bulk, shear and Young's moduli, in a hybrid", "method": {"name": "small strains in a hybrid, starting from the crystal as relaxed in B3LYP", "program": "dft", "run_in": "B3LYP", "as_run": ["The DFT code strained the relaxed crystal in B3LYP. Its stresses are corrected for a coarse k-mesh by runs of r²SCAN."], "in_general": "The crystal is strained slightly along each independent direction, in the hybrid that relaxed it and its own magnetic order. Each cell's atoms are relaxed on a coarse k-mesh, and r²SCAN's change of stress on a fine one corrects for that, except in a magnetic or correlated insulator, or where a strain nearly closes r²SCAN's gap. The moduli are Hill's means at 0 K. The DFT code relaxes the crystal and each strained cell's atoms, and gives the stresses. Our own scripts combine them and fit the constants."}, "notes": ["The DFT code strained the relaxed crystal in B3LYP. Its stresses are corrected for a coarse k-mesh by runs of r²SCAN."], "values": {"bulk_modulus_in_GPa": 115, "shear_modulus_in_GPa": 62, "Young's_modulus_in_GPa": 157}, "structure": {"cell": {"a": 6.702, "c": 9.836}, "sites": [["Ba", "2a", 0, 0, 0], ["Ti", "2c", "1/3", "2/3", 0], ["Si", "6k", 0.4495, 0.0449, 0.25], ["O", "6k", 0.4144, 0.2717, 0.25], ["O", "12l", 0.0963, 0.4234, 0.1135]], "relaxed_in": "B3LYP", "starting_structure": "a measured one from the Crystallography Open Database"}, "notes_on_the_results": {"notes": ["Elastic constants in GPa (atoms relaxed under strains of about 1%, x along a and y in the plane of a and b): C₁₁ = 190, C₁₂ = 63.8, C₁₃ = 77.4, C₃₃ = 220, C₄₄ = 59.2.", "A polycrystal, by Hill's mean: bulk modulus 115 GPa, shear modulus 61.6 GPa, Young's modulus 157 GPa, Poisson's ratio 0.27.", "Held at B3LYP's lattice and not its own, and with its atoms relaxed, r²SCAN gives a bulk modulus of 110 GPa and a shear modulus of 60.7 GPa."]}, "run_times": {"this_calculation": ["r²SCAN relaxation in a fixed cell for the elastic constants, 5 runs (28 atoms, 75 k-points): from 11 s (4 steps) to 32 s (6 steps) on 16 vCPUs (AMD EPYC), summing to 1.8 min.", "B3LYP relaxation in a fixed cell for the elastic constants, 4 runs (28 atoms, 18 k-points): from 32 s to 72 s (both of those: 3 steps) on 16 vCPUs, summing to 3.0 min.", "r²SCAN single point for the elastic constants, 6 runs (28 atoms): from 11 s (18 k-points) to 15 s (75 k-points) on 4 vCPUs (AMD EPYC), summing to 78 s.", "r²SCAN single point for the elastic constants, 2 runs (28 atoms, 75 k-points): 10 s each on 16 vCPUs (AMD EPYC).", "Together these used 87 vCPU-minutes."]}}